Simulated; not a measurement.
{"formula": "Mg3Rh2Au", "space_group": "P4/mmm", "property": "plasma frequency and Fermi velocity", "method": {"name": "r²SCAN", "program": "The DFT code and BoltzTraP2 26.3.1", "known_error": "In our tests on 28 metals, its plasma frequencies missed the measured ones by 13% in the median and were mostly too high, most of all in the magnets Fe and FeSn, at 1.7 and 2.6 times the measured."}, "notes": ["BoltzTraP2 interpolated the bands from 216 irreducible k-points. The sums over the Fermi surface are at 300 K, without spin–orbit coupling. The plasma frequency is Drude's, unscreened. All electrons are taken to have one mean free path λ, which isn't calculated. Correlations that make electrons heavier are left out."], "structure": {"cell": {"a": 3.186, "c": 9.181}, "sites": [["Mg", "1a", 0, 0, 0], ["Mg", "2g", 0, 0, 0.318], ["Rh", "2h", 0.5, 0.5, 0.1646], ["Au", "1d", 0.5, 0.5, 0.5]], "relaxed_in": "r²SCAN", "starting_structure": "a calculated one from the Open Quantum Materials Database"}, "values": {"plasma_frequency_eV": 5.23, "rms_fermi_velocity_1e5_m_per_s": 7.24, "resistivity_times_mean_free_path_1e-16_ohm_m2": 13.6, "lowest_plasma_frequency_eV": 5.08, "highest_plasma_frequency_eV": 5.53, "resistivity_times_mean_free_path_along_best_axis_1e-16_ohm_m2": 13.6, "resistivity_times_mean_free_path_along_worst_axis_1e-16_ohm_m2": 13.6}, "ground_state": {"method": "r²SCAN", "program": "dft", "energy_above_hull_meV_per_atom": 20, "magnetic_order": "none"}, "notes_on_the_results": {"notes": ["The plasma frequency is 5.08 eV in the ab plane and 5.53 along c, with a root mean square of 5.23. On their own k-mesh, these sums have 0.31 states per eV and atom at the Fermi level.", "The remaining notes are on the crystal's structure and ground state.", "The crystal lies 20 meV per atom above another structure of this formula, one from Alexandria in space group Cmmm."]}, "run_times": {"this_property": ["r²SCAN single point with band energies, 3 runs (6 atoms, 432 k-points): from 11 s (bands at 90 k-points) to 16 s (bands at 320 k-points) on 4 vCPUs (AMD EPYC), summing to 41 s.", "BoltzTraP2, band interpolation and Boltzmann transport, 2 runs (6 atoms, 7 bands): 11 s (90 irreducible k-points) and 13 s (216 irreducible k-points) on 4 vCPUs (AMD EPYC).", "Together these used 4.3 vCPU-minutes."]}}